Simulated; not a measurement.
{"formula": "LiZn2GaCl6", "space_group": "C2/c", "property": "Bader charges", "method": {"name": "r²SCAN+rVV10, with Bader's analysis of the density", "program": "our DFT code", "known_error": "In our tests on over 100 crystals, our DFT code's and VASP's mean charges of an element differed by 0.01 e in the median, and by about 0.3 e at most, in perchlorates, where our DFT code's match a calculation with all the electrons."}, "notes": ["Sites are numbered by element in the order of the structure's list, and are given only where an element's atoms differ by 0.05 e or more.", "A Bader charge is not an oxidation state: in a salt it's usually smaller, and in an alloy it also counts how the atoms share the space.", "Our own script averages the atoms' charges, and gives any maximum of the density on a bond between two like atoms of a non-metal or metalloid to those atoms.", "The remaining notes are on the crystal's structure and ground state.", "The gap of a halide in r²SCAN+rVV10 is typically 25 to 35% too narrow, by our tests."], "structure": {"cell": {"a": 12.958, "b": 11.648, "c": 7.084, "beta": 110.99}, "sites": [["Li", "4e", 0, 0.1979, 0.25], ["Zn", "8f", 0.1922, 0.4282, 0.7067], ["Ga", "4e", 0, 0.8581, 0.25], ["Cl", "8f", 0.1313, 0.2605, 0.5524], ["Cl", "8f", 0.1209, 0.0632, 0.1658], ["Cl", "8f", 0.1303, 0.4261, 0.9766]], "relaxed_in": "r²SCAN+rVV10", "starting_structure": "a calculated one from the Alexandria database"}, "values": {"mean_charges_e": {"Li": 0.91, "Zn": 1.19, "Ga": 0.76, "Cl": -0.68}, "charges_of_unlike_sites_e": {"Cl1": -0.71, "Cl2": -0.7, "Cl3": -0.62}, "mean_basin_volumes_Å3": {"Li": 3.8, "Zn": 12.6, "Ga": 23.2, "Cl": 32.4}}, "ground_state": {"method": "r²SCAN+rVV10", "program": "our DFT code", "energy_above_hull_meV_per_atom": 88, "magnetic_order": "none"}, "run_times": {"this_property": ["Our DFT code, r²SCAN+rVV10 single point with Bader charges (20 atoms, 90 k-points): 34 s on 16 vCPUs (Intel Xeon)."]}}